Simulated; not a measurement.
{"formula": "Ba3MgTiWO9", "space_group": "P6_3mc", "property": "infrared spectrum", "method": {"name": "r²SCAN, from the harmonic vibrations at Γ and the Born charges", "program": "dft", "known_error": "In our tests of r²SCAN on 200 measured infrared and Raman lines of 41 crystals, half of the frequencies were within 1.6% and nine in ten within 7%, soft ones worst, but no intensity was compared with a measurement."}, "notes": ["By symmetry, the optical modes are 15E2, seen in Raman spectra alone; 11A1 + 14E1, seen in both Raman and infrared spectra; and 3A2 + 12B1 + 3B2, seen in neither.", "Only a few kinds of bond are examined in naming a mode's motion, so it may also stretch others.", "The lines are at their harmonic, transverse frequencies. Stability away from Γ wasn't calculated. Intensities are areas, averaged over directions and for a mole of the formula as it's written. A relative one has the largest as 100, and is null where symmetry forbids the line. Brackets give the direction of the field that is absorbed. Only the main shares of the kinetic energy are given.", "The values leave out spin–orbit coupling.", "The remaining notes are on the crystal's structure and ground state.", "In a wide-gap oxide of Ti, V, Nb, Ta, Mo or W, the gap in r²SCAN is typically 0 to 15% below the measured edge of absorption, by our tests."], "values": {"infrared_active_lines": 25, "strongest_line_cm-1": 666, "its_intensity_km_per_mol": 2972, "total_intensity_km_per_mol": 13375, "highest_polar_longitudinal_frequency_cm-1": 826, "lines": [{"frequency_cm-1": 52, "symmetry": "E2", "relative_intensity": null, "raman_active": true, "kinetic_energy": "Ba 49%, W 36%"}, {"frequency_cm-1": 62, "symmetry": "E2", "relative_intensity": null, "raman_active": true, "kinetic_energy": "Ba 70%"}, {"frequency_cm-1": 76, "symmetry": "E1 (⊥ c)", "relative_intensity": 0, "raman_active": true, "kinetic_energy": "Ba 50%, O 28%, W 16%"}, {"frequency_cm-1": 79, "symmetry": "B1", "relative_intensity": null, "raman_active": false, "kinetic_energy": "Ba 96%"}, {"frequency_cm-1": 89, "symmetry": "A1 (∥ c)", "relative_intensity": 4, "raman_active": true, "kinetic_energy": "Ba 94%"}, {"frequency_cm-1": 99, "symmetry": "A1 (∥ c)", "relative_intensity": 3, "raman_active": true, "kinetic_energy": "Ba 90%"}, {"frequency_cm-1": 102, "symmetry": "B1", "relative_intensity": null, "raman_active": false, "kinetic_energy": "Ba 97%"}, {"frequency_cm-1": 107, "symmetry": "A2", "relative_intensity": null, "raman_active": false, "kinetic_energy": "O 100%"}, {"frequency_cm-1": 109, "symmetry": "E1 (⊥ c)", "relative_intensity": 0, "raman_active": true, "kinetic_energy": "Ba 94%"}, {"frequency_cm-1": 110, "symmetry": "B1", "relative_intensity": null, "raman_active": false, "kinetic_energy": "Ba 91%"}, {"frequency_cm-1": 111, "symmetry": "A1 (∥ c)", "relative_intensity": 6, "raman_active": true, "kinetic_energy": "Ba 60%, W 23%"}, {"frequency_cm-1": 113, "symmetry": "E2", "relative_intensity": null, "raman_active": true, "kinetic_energy": "Ba 96%"}, {"frequency_cm-1": 115, "symmetry": "E1 (⊥ c)", "relative_intensity": 2, "raman_active": true, "kinetic_energy": "O 60%, Ba 40%"}, {"frequency_cm-1": 128, "symmetry": "E2", "relative_intensity": null, "raman_active": true, "kinetic_energy": "Ba 58%, W 24%, O 17%"}, {"frequency_cm-1": 128, "symmetry": "E1 (⊥ c)", "relative_intensity": 38, "raman_active": true, "kinetic_energy": "Ba 53%, O 24%, W 20%"}, {"frequency_cm-1": 135, "symmetry": "B1", "relative_intensity": null, "raman_active": false, "kinetic_energy": "W 65%, O 16%"}, {"frequency_cm-1": 142, "symmetry": "E2", "relative_intensity": null, "raman_active": true, "kinetic_energy": "O 58%, Ba 23%"}, {"frequency_cm-1": 147, "symmetry": "B2", "relative_intensity": null, "raman_active": false, "kinetic_energy": "O 100%"}, {"frequency_cm-1": 158, "symmetry": "B2", "relative_intensity": null, "raman_active": false, "kinetic_energy": "O 100%"}, {"frequency_cm-1": 166, "symmetry": "E2", "relative_intensity": null, "raman_active": true, "kinetic_energy": "O 91%"}, {"frequency_cm-1": 171, "symmetry": "E1 (⊥ c)", "relative_intensity": 4, "raman_active": true, "kinetic_energy": "O 40%, Ti 28%, W 16%"}, {"frequency_cm-1": 203, "symmetry": "A2", "relative_intensity": null, "raman_active": false, "kinetic_energy": "O 100%"}, {"frequency_cm-1": 215, "symmetry": "E2", "relative_intensity": null, "raman_active": true, "kinetic_energy": "O 68%, Ti 25%"}, {"frequency_cm-1": 220, "symmetry": "A2", "relative_intensity": null, "raman_active": false, "kinetic_energy": "O 100%"}, {"frequency_cm-1": 222, "symmetry": "E1 (⊥ c)", "relative_intensity": 0, "raman_active": true, "kinetic_energy": "O 93%"}, {"frequency_cm-1": 234, "symmetry": "B2", "relative_intensity": null, "raman_active": false, "kinetic_energy": "O 100%"}, {"frequency_cm-1": 240, "symmetry": "B1", "relative_intensity": null, "raman_active": false, "kinetic_energy": "O 37%, Mg 35%, Ti 24%"}, {"frequency_cm-1": 266, "symmetry": "A1 (∥ c)", "relative_intensity": 18, "raman_active": true, "kinetic_energy": "O 47%, W 37%"}, {"frequency_cm-1": 302, "symmetry": "E2", "relative_intensity": null, "raman_active": true, "kinetic_energy": "O 87%"}, {"frequency_cm-1": 304, "symmetry": "E1 (⊥ c)", "relative_intensity": 70, "raman_active": true, "kinetic_energy": "O 51%, Mg 40%"}, {"frequency_cm-1": 304, "symmetry": "A1 (∥ c)", "relative_intensity": 75, "raman_active": true, "kinetic_energy": "Mg 60%, O 31%"}, {"frequency_cm-1": 321, "symmetry": "E2", "relative_intensity": null, "raman_active": true, "kinetic_energy": "Mg 61%, O 28%"}, {"frequency_cm-1": 322, "symmetry": "E1 (⊥ c)", "relative_intensity": 17, "raman_active": true, "kinetic_energy": "O 59%, Mg 40%"}, {"frequency_cm-1": 338, "symmetry": "E2", "relative_intensity": null, "raman_active": true, "kinetic_energy": "O 79%"}, {"frequency_cm-1": 355, "symmetry": "E1 (⊥ c)", "relative_intensity": 11, "raman_active": true, "kinetic_energy": "O 88%"}, {"frequency_cm-1": 359, "symmetry": "A1 (∥ c)", "relative_intensity": 4, "raman_active": true, "kinetic_energy": "O 41%, Ti 34%, Mg 23%"}, {"frequency_cm-1": 364, "symmetry": "B1", "relative_intensity": null, "raman_active": false, "kinetic_energy": "Mg 39%, O 25%, Ti 24%"}, {"frequency_cm-1": 366, "symmetry": "E1 (⊥ c)", "relative_intensity": 27, "raman_active": true, "kinetic_energy": "O 66%"}, {"frequency_cm-1": 373, "symmetry": "E2", "relative_intensity": null, "raman_active": true, "kinetic_energy": "O 76%, Ti 17%"}, {"frequency_cm-1": 419, "symmetry": "B1", "relative_intensity": null, "raman_active": false, "kinetic_energy": "O 76%, Ti 16%"}, {"frequency_cm-1": 437, "symmetry": "A1 (∥ c)", "relative_intensity": 2, "raman_active": true, "kinetic_energy": "O 68%, Ti 26%"}, {"frequency_cm-1": 442, "symmetry": "E1 (⊥ c)", "relative_intensity": 0, "raman_active": true, "kinetic_energy": "O 96%"}, {"frequency_cm-1": 443, "symmetry": "E2", "relative_intensity": null, "raman_active": true, "kinetic_energy": "O 98%"}, {"frequency_cm-1": 460, "symmetry": "B1", "relative_intensity": null, "raman_active": false, "kinetic_energy": "O 76%, Mg 17%"}, {"frequency_cm-1": 498, "symmetry": "A1 (∥ c)", "relative_intensity": 11, "raman_active": true, "kinetic_energy": "O 88%", "motion": "stretches Ti–O"}, {"frequency_cm-1": 521, "symmetry": "E1 (⊥ c)", "relative_intensity": 15, "raman_active": true, "kinetic_energy": "O 99%", "motion": "stretches W–O"}, {"frequency_cm-1": 525, "symmetry": "E2", "relative_intensity": null, "raman_active": true, "kinetic_energy": "O 98%", "motion": "stretches W–O"}, {"frequency_cm-1": 541, "symmetry": "B1", "relative_intensity": null, "raman_active": false, "kinetic_energy": "O 86%", "motion": "stretches Ti–O"}, {"frequency_cm-1": 613, "symmetry": "E2", "relative_intensity": null, "raman_active": true, "kinetic_energy": "O 82%, Ti 15%", "motion": "stretches Ti–O and W–O"}, {"frequency_cm-1": 616, "symmetry": "E1 (⊥ c)", "relative_intensity": 10, "raman_active": true, "kinetic_energy": "O 84%", "motion": "stretches Ti–O and W–O"}, {"frequency_cm-1": 629, "symmetry": "A1 (∥ c)", "relative_intensity": 25, "raman_active": true, "kinetic_energy": "O 95%", "motion": "stretches W–O"}, {"frequency_cm-1": 666, "symmetry": "E2", "relative_intensity": null, "raman_active": true, "kinetic_energy": "O 90%", "motion": "stretches W–O and Ti–O"}, {"frequency_cm-1": 666, "symmetry": "E1 (⊥ c)", "relative_intensity": 100, "raman_active": true, "kinetic_energy": "O 88%", "motion": "stretches W–O and Ti–O"}, {"frequency_cm-1": 688, "symmetry": "B1", "relative_intensity": null, "raman_active": false, "kinetic_energy": "O 92%", "motion": "stretches W–O"}, {"frequency_cm-1": 767, "symmetry": "A1 (∥ c)", "relative_intensity": 8, "raman_active": true, "kinetic_energy": "O 95%", "motion": "stretches Ti–O"}, {"frequency_cm-1": 795, "symmetry": "B1", "relative_intensity": null, "raman_active": false, "kinetic_energy": "O 89%", "motion": "stretches Ti–O"}, {"frequency_cm-1": 821, "symmetry": "B1", "relative_intensity": null, "raman_active": false, "kinetic_energy": "O 99%", "motion": "stretches W–O"}, {"frequency_cm-1": 825, "symmetry": "A1 (∥ c)", "relative_intensity": 0, "raman_active": true, "kinetic_energy": "O 96%", "motion": "stretches W–O"}]}, "structure": {"cell": {"a": 5.801, "c": 14.18}, "sites": [["Ba", "2a", 0, 0, 0], ["Ba", "2b", "1/3", "2/3", 0.146], ["Ba", "2b", "1/3", "2/3", 0.8379], ["Mg", "2a", 0, 0, 0.243], ["Ti", "2b", "1/3", "2/3", 0.6019], ["W", "2b", "1/3", "2/3", 0.4003], ["O", "6c", 0.1711, 0.8289, 0.6611], ["O", "6c", 0.1737, 0.8263, 0.331], ["O", "6c", 0.4825, 0.5175, 0.4907]], "relaxed_in": "r²SCAN", "starting_structure": "a calculated one from the Materials Project"}, "ground_state": {"method": "r²SCAN", "program": "dft", "energy_above_hull_meV_per_atom": 10, "magnetic_order": "none"}, "notes_on_the_results": {"notes": ["The Born charges, as means over directions and each element's atoms, are 2.83 for Ba, 2.90 for Mg, 3.89 for Ti, 6.17 for W and −2.38 for O. A line's dipole needn't follow from the mean Born charges, since their principal values run from 2.05 to 3.07 for Ba and from −3.69 to −1.66 for O."]}, "run_times": {"this_property": ["r²SCAN DFPT Γ-point phonons, permittivity and Born charges with their ground state (30 atoms, 32 k-points, further k-points of its own for the field's response): 2.8 min on 16 vCPUs (Intel Xeon)."]}}